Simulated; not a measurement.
{"formula": "ZrRh2Ir", "space_group": "P4/mmm", "property": "electric field gradients and quadrupole couplings", "method": {"name": "r²SCAN", "program": "dft", "known_error": "These runs use's own PAW data, which differ from the ground state's."}, "notes": ["The gradients are for atoms at rest. Vzz is the tensor's principal value of largest size. A coupling is the size of eQVzz/h, for the isotope's tabulated quadrupole moment Q (Stone, IAEA, INDC(NDS)-0833, 2021).", "Spin–orbit coupling is left out, which can move the gradients at and beside Ir. In our tests it moved some heavy elements' by next to nothing, and Bi's in Bi₂Se₃ by over half."], "caution": "Some of these results are doubtful; see the notes after them.", "structure": {"cell": {"a": 3.937, "c": 3.94}, "sites": [["Zr", "1a", 0, 0, 0], ["Rh", "2e", 0, 0.5, 0.5], ["Ir", "1c", 0.5, 0.5, 0]], "relaxed_in": "r²SCAN", "starting_structure": "a calculated one from the Alexandria database"}, "values": {"sites": {"Zr": {"Vzz_1e21_V_per_m2": 1.61, "asymmetry": 0.0, "isotope": "91Zr", "quadrupole_coupling_size_MHz": 6.85, "highest_NQR_line_MHz": 2.06}, "Rh": {"Vzz_1e21_V_per_m2": -3.66, "asymmetry": 0.27}, "Ir": {"Vzz_1e21_V_per_m2": -9.67, "asymmetry": 0.0, "Vzz_axis": "along c", "isotope": "191Ir", "quadrupole_coupling_size_MHz": 191, "highest_NQR_line_MHz": 95.4}}}, "ground_state": {"method": "r²SCAN", "program": "dft", "energy_above_hull_meV_per_atom": 2, "magnetic_order": "none"}, "notes_on_the_results": {"notes": ["By Löwdin's projections in the DFT code, Ir's d orbitals hold 7.95 electrons, and dxy + dx²−y² − (dxz + dyz)/2 − dz² is +0.07, with z along the axis of Vzz. These counts move charge from anions to cations, so they compare only between sites with like neighbours, and to about 0.03 electron. A positive imbalance makes Vzz more positive, but uneven p orbitals, which aren't counted, often outweigh it.", "The gradient at Ir is less sure than the known error says.", "At Zr and Rh, a coarser mesh of k-points may change the gradient by up to a quarter, or by 0.04 × 10²¹ V/m² where it is small."]}, "run_times": {"this_property": ["r²SCAN single point with electric field gradients (4 atoms, 15,680 k-points): 45 s on 4 vCPUs (Intel Xeon).", "r²SCAN single point with electric field gradients on a coarser k-mesh as a check (4 atoms, 6,300 k-points): 61 s on 4 vCPUs (Intel Xeon).", "r²SCAN single point (4 atoms, 3,528 k-points): 20 s on 4 vCPUs (AMD EPYC).", "Together these used 8.4 vCPU-minutes."]}}